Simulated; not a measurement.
{"material": "amorphous Zn₅₈Sn₄₂ oxide", "family": "amorphous oxide semiconductors", "design": {"base": "Sn", "second": "Zn", "second_percent": 58, "third": null, "third_percent": 0, "fourth": null, "fourth_percent": 0}, "nominal_atomic_percent": {"O": 58.68, "Sn": 17.36, "Zn": 23.97}, "method": "The learned potential PET-MAD-S 1.6 cooled 6 melts of about 100 atoms (starting temperature 2900 to 3700 K) at 64 to 82 K/ps, with its pressure corrected to DFT's, to 45% of their starting temperature, and then to 300 K in a few ps. r²SCAN+rVV10 then relaxed each glass's atoms and volume at 0 K. Springs kept the hot anions from pairing. So fast a quench leaves more disorder than a real glass has, and the composition may really crystallise or unmix. VASP then calculated the cells in r²SCAN+rVV10 at one k-point, without spin. A cell counts as relaxed if no force is over 0.15 eV/Å. A learned potential proposes how the ions follow a strain or a field, and directions in which it slides are pinned. That can leave one cell's modulus a fifth too high. The moduli are Voigt's averages, an upper bound. Neighbours are counted within 1.32 times the cation's usual distance to its three nearest anions, and their means are over the cations. The mean bond length averages each kind of bond's median. The formation energy is from the elements' crystals and molecules, whose runs had their own cutoff and k-meshes, with no correction. The electrons' responses are plain r²SCAN's. ε∞ is from our DFT code, by perturbation theory on a 3×3×3 mesh, with the cells as VASP had relaxed them. The ions' part of κ is VASP's, with Born charges from a finite field at one k-point. The spectrum is VASP's, of independent electrons on a 3×3×3 mesh, with the empty bands raised by HSE06's shift. Tauc's line is fitted where α is 30,000 to 200,000 per cm, and no gap is given where it ends well below the cells' lowest transitions. The index is at 633 nm, from our DFT code's ε∞, with that spectrum's dispersion.", "check_against_measurements": {"summary": "Against measurements on dense films and bulk glasses of oxides and oxynitrides, this method's mean error, and its root-mean-square error in a change, were: density 1% low and 5% (45 cases); Young's modulus 18% low and 21% (29 cases); index 1% high and 3% (34 cases); dielectric constant κ 3% low and 37% (76 cases); Tauc gap 13% low and 23% (31 cases, and 1 with no value). Over amorphous materials of all sorts, they were 1% high and 2% for 50 bond lengths, and 1% high and 13% for 53 coordination numbers. No formation energy or thermal conductivity was compared. Those cases had ε∞ from VASP's finite field at one k-point, so the index and κ with our DFT code's ε∞ haven't been compared with measurements.", "properties": {"density": {"bar": "met", "least_change_taken_as_resolved": "12%"}, "Young's modulus": {"bar": "missed, with an error in a change of 21% (23% among films), against a bar of 11% and 64% for predicting no change", "least_change_taken_as_resolved": "26%"}, "refractive index": {"bar": "missed, with an error in a change of 4.1% among films, against a bar of 3.5% and 19% for predicting no change", "least_change_taken_as_resolved": "7%"}, "dielectric constant κ": {"bar": "missed, with an error in a change of 37% (45% among films), against a bar of 15% and 90% for predicting no change", "least_change_taken_as_resolved": "57%"}, "mean bond length": {"bar": "missed, with an error in a change of 2.7% among films, against a bar of 2% and 22% for predicting no change", "least_change_taken_as_resolved": "4%"}, "mean coordination number": {"bar": "missed, with an error in a change of 13% (15% among films), against a bar of 10% and 69% for predicting no change", "least_change_taken_as_resolved": "17%"}}}, "density_g_per_cm3": {"mean": 6.216, "standard_error": 0.029, "cells": 6}, "youngs_modulus_gpa": {"mean": 119.208, "standard_error": 1.703, "cells": 6}, "refractive_index": {"mean": 2.145, "standard_error": 0.007, "cells": 4}, "static_dielectric_constant": {"mean": 14.448, "standard_error": 0.494, "cells": 4}, "mean_coordination": {"mean": 5.0, "standard_error": 0.026, "cells": 6}, "mean_bond_length_angstrom": {"mean": 2.035, "standard_error": 0.003, "cells": 6}, "formation_energy_ev_per_atom": {"mean": -1.679, "standard_error": 0.005, "cells": 6}, "reuss_lower_bound_on_youngs_modulus_gpa": 114.62, "neighbours": {"O": {"Sn": {"number": 1.722, "median_distance_angstrom": 2.071}, "Zn": {"number": 1.801, "median_distance_angstrom": 2.0}}, "Sn": {"O": {"number": 5.827, "median_distance_angstrom": 2.071}}, "Zn": {"O": {"number": 4.403, "median_distance_angstrom": 2.0}}}, "notes_on_the_results": {"remarks": ["HSE06's highest filled and lowest empty levels at Γ, which may be a defect's, lie 2.12, 2.34, 2.32, 2.04 eV apart in the cells. It puts the six levels on each side of the gap 1.21 eV further apart, on average, than r²SCAN does.", "No Tauc gap is given, since the fitted line ends below the cells' lowest transitions.", "The cells' own indices are 2.139, 2.149, 2.129, 2.162, and those cells' mean density is 6.246 g/cm³."]}, "run_times": ["r²SCAN response to a field in our DFT code, 4 runs (99 to 102 atoms): 29 to 34 s each on one H100."]}